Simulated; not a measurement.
{"series": "HfO2 with 2 Ba on cation sites and 2 anion vacancies, in a cell of 32 formula units, as a (001) film", "what_changes": "the strain", "about": "These values are gathered from the members' own records, and the series may have further members that aren't given here. A pair of members is compared in the methods that have both. The methods disagree on it if two put it in opposite orders, each by more than any stated margin, and it's otherwise too close to tell if one is within that margin. Signs are counted likewise. A percentage is null where the mean size is within the margin. Agreement between methods doesn't show that they're right.", "quantities": [{"quantity": "the monoclinic (P2₁/c) phase's energy over that of the polar phase in the film's named orientation, in meV per formula unit", "methods_and_checks": ["DFT, from structures that the learned potential PET-MAD proposed. Each semilocal functional has its own relaxations, and any other method is a single point on those of r²SCAN+rVV10. A film is a bulk cell, strained from its own composition's stress-free polar phase. This phase takes its lowest orientation on that plane in r²SCAN+rVV10, while the polar one that it's set against isn't turned. The other methods mostly keep that orientation, which needn't be their lowest. The nearest checks against measurements follow, for r²SCAN+rVV10. The tetragonal phase's energy over the monoclinic's at 0 K, against the heats of that change in hot HfO2 and ZrO2: 28% too high on 2 values (mark 30%); the change is 98% off. This missed our marks. Whether the dopants with which one lab found a high remanent polarisation (Y, La, Sr, Ba, Nd, Sm and Er) favour polar over monoclinic HfO2, at 6.25%, more than those with a low one (Al, Ga, In, Mg, Co and Ni): 42 of 42 pairs go the right way. This met our marks. The order within either group wasn't tested. Which way HfO2's phases move with more Y, Sr, Ba, Mg or Ce, against experiment: 5 of 6 go the right way. This met our marks. The wrong one is Mg's."], "members": [{"member": "-2%", "note": "Its own record lists a doubt. The cell that is listed as the monoclinic phase is strongly distorted, and lies 36% of the way to the tetragonal phase.", "r²SCAN": 0.4, "PBEsol": 6.8, "LDA": 22.6, "HSE06": -11.8}, {"member": "0%", "r²SCAN": 12.7, "PBEsol": 9.9, "LDA": 23.7, "HSE06": 2.6}, {"member": "2%", "note": "Its own record lists a doubt. The cell that is listed as the monoclinic phase is strongly distorted, and lies 25% of the way to the tetragonal phase.", "r²SCAN": -44.6, "PBEsol": -42.1, "LDA": -29.6, "HSE06": -44.5}]}, {"quantity": "the tetragonal (P4₂/nmc) phase's energy over that of the polar phase in the film's named orientation, in meV per formula unit", "methods_and_checks": ["DFT, from structures that the learned potential PET-MAD proposed. Each semilocal functional has its own relaxations, and any other method is a single point on those of r²SCAN+rVV10. A film is a bulk cell, strained from its own composition's stress-free polar phase. This phase takes its lowest orientation on that plane in r²SCAN+rVV10, while the polar one that it's set against isn't turned. The other methods mostly keep that orientation, which needn't be their lowest. The nearest checks against measurements follow, for r²SCAN+rVV10. The tetragonal phase's energy over the monoclinic's at 0 K, against the heats of that change in hot HfO2 and ZrO2: 28% too high on 2 values (mark 30%); the change is 98% off. This missed our marks. Whether the dopants with which one lab found a high remanent polarisation (Y, La, Sr, Ba, Nd, Sm and Er) favour polar over monoclinic HfO2, at 6.25%, more than those with a low one (Al, Ga, In, Mg, Co and Ni): 42 of 42 pairs go the right way. This met our marks. The order within either group wasn't tested. Which way HfO2's phases move with more Y, Sr, Ba, Mg or Ce, against experiment: 5 of 6 go the right way. This met our marks. The wrong one is Mg's."], "members": [{"member": "-2%", "note": "Its own record lists a doubt. The cell that is listed as tetragonal is so only on average. It has distorted with the cell's own period, and only 31% of the Hf and Zr that could have eight bonds keep them. An undistorted tetragonal phase would lie higher.", "r²SCAN": 9.1, "PBEsol": 2.7, "LDA": 0.5, "HSE06": -3.1}, {"member": "0%", "note": "Its own record lists a doubt. The cell that is listed as tetragonal is so only on average. It has distorted with the cell's own period, and only 31% of the Hf and Zr that could have eight bonds keep them. An undistorted tetragonal phase would lie higher.", "r²SCAN": 21.0, "PBEsol": 15.2, "LDA": 13.9, "HSE06": 14.9}, {"member": "2%", "note": "Its own record lists a doubt. The cell that is listed as tetragonal is so only on average. It has distorted with the cell's own period, and only 27% of the Hf and Zr that could have eight bonds keep them. An undistorted tetragonal phase would lie higher.", "r²SCAN": 6.6, "PBEsol": 3.7, "LDA": 4.4, "HSE06": 3.7}]}, {"quantity": "the best-oriented polar phase's energy over that of the polar phase in the film's named orientation, in meV per formula unit", "methods_and_checks": ["DFT, from structures that the learned potential PET-MAD proposed. Each semilocal functional has its own relaxations, and any other method is a single point on those of r²SCAN+rVV10. A film is a bulk cell, strained from its own composition's stress-free polar phase. This phase takes its lowest orientation on that plane in r²SCAN+rVV10, while the polar one that it's set against isn't turned. The other methods mostly keep that orientation, which needn't be their lowest. The nearest checks against measurements follow, for r²SCAN+rVV10. The tetragonal phase's energy over the monoclinic's at 0 K, against the heats of that change in hot HfO2 and ZrO2: 28% too high on 2 values (mark 30%); the change is 98% off. This missed our marks. Whether the dopants with which one lab found a high remanent polarisation (Y, La, Sr, Ba, Nd, Sm and Er) favour polar over monoclinic HfO2, at 6.25%, more than those with a low one (Al, Ga, In, Mg, Co and Ni): 42 of 42 pairs go the right way. This met our marks. The order within either group wasn't tested. Which way HfO2's phases move with more Y, Sr, Ba, Mg or Ce, against experiment: 5 of 6 go the right way. This met our marks. The wrong one is Mg's."], "members": [{"member": "-2%", "r²SCAN+rVV10": -22.5, "r²SCAN": -21.6, "PBEsol": -21.7, "LDA": -22.7, "HSE06": -32.2}, {"member": "0%", "r²SCAN+rVV10": 0.0, "r²SCAN": 0.0, "PBEsol": 0.0, "LDA": 0.0, "HSE06": 0.0}, {"member": "2%", "r²SCAN+rVV10": -19.5, "r²SCAN": -18.2, "PBEsol": -18.2, "LDA": -19.4, "HSE06": -11.2}], "agreement": {"margin": 2.0, "all methods": {"on_each_member's_sign": {"agree": 2, "disagree": 0, "too_close_to_tell": 1}, "on_each_pair's_order": {"agree": 3, "disagree": 0}}, "r²SCAN against r²SCAN+rVV10": {"on_each_member's_sign": {"agree": 2, "disagree": 0, "too_close_to_tell": 1}, "on_each_pair's_order": {"agree": 3, "disagree": 0}, "mean_difference": 0.733, "mean_absolute_difference_as_percent_of_the_mean_size": 5.2, "mean_absolute_difference_in_changes_between_members_as_percent_of_their_mean_size": 5.8}, "PBEsol against r²SCAN+rVV10": {"on_each_member's_sign": {"agree": 2, "disagree": 0, "too_close_to_tell": 1}, "on_each_pair's_order": {"agree": 3, "disagree": 0}, "mean_difference": 0.7, "mean_absolute_difference_as_percent_of_the_mean_size": 5.0, "mean_absolute_difference_in_changes_between_members_as_percent_of_their_mean_size": 5.8}, "LDA against r²SCAN+rVV10": {"on_each_member's_sign": {"agree": 2, "disagree": 0, "too_close_to_tell": 1}, "on_each_pair's_order": {"agree": 3, "disagree": 0}, "mean_difference": -0.0333, "mean_absolute_difference_as_percent_of_the_mean_size": 0.7, "mean_absolute_difference_in_changes_between_members_as_percent_of_their_mean_size": 1.3}, "HSE06 against r²SCAN+rVV10": {"on_each_member's_sign": {"agree": 2, "disagree": 0, "too_close_to_tell": 1}, "on_each_pair's_order": {"agree": 3, "disagree": 0}, "mean_difference": -0.467, "mean_absolute_difference_as_percent_of_the_mean_size": 42.9, "mean_absolute_difference_in_changes_between_members_as_percent_of_their_mean_size": 80.0}}}, {"quantity": "the polar phase's gap, in eV", "methods_and_checks": ["DFT, from structures that the learned potential PET-MAD proposed. Each semilocal functional has its own relaxations, and any other method is a single point on those of r²SCAN+rVV10. A film is a bulk cell, strained from its own composition's stress-free polar phase. The gap counts a defect's level. The nearest checks against measurements follow. The HSE06 gap, against a film of Hf0.5Zr0.5O2: 6% too high on 1 value (mark 10%). This met our marks."], "members": [{"member": "-2%", "r²SCAN+rVV10": 4.41, "r²SCAN": 4.45, "PBEsol": 3.84, "LDA": 3.82, "HSE06": 5.49}, {"member": "0%", "r²SCAN+rVV10": 4.37, "r²SCAN": 4.41, "PBEsol": 3.81, "LDA": 3.78, "HSE06": 5.44}, {"member": "2%", "r²SCAN+rVV10": 4.27, "r²SCAN": 4.3, "PBEsol": 3.72, "LDA": 3.69, "HSE06": 5.34}], "agreement": {"margin": 0.03, "all methods": {"on_each_member's_sign": {"agree": 3, "disagree": 0}, "on_each_pair's_order": {"agree": 2, "disagree": 0, "too_close_to_tell": 1}}, "r²SCAN against r²SCAN+rVV10": {"on_each_member's_sign": {"agree": 3, "disagree": 0}, "on_each_pair's_order": {"agree": 3, "disagree": 0}, "mean_difference": 0.0367, "mean_absolute_difference_as_percent_of_the_mean_size": 0.8, "mean_absolute_difference_in_changes_between_members_as_percent_of_their_mean_size": 7.1}, "PBEsol against r²SCAN+rVV10": {"on_each_member's_sign": {"agree": 3, "disagree": 0}, "on_each_pair's_order": {"agree": 2, "disagree": 0, "too_close_to_tell": 1}, "mean_difference": -0.56, "mean_absolute_difference_as_percent_of_the_mean_size": 12.9, "mean_absolute_difference_in_changes_between_members_as_percent_of_their_mean_size": 14.3}, "LDA against r²SCAN+rVV10": {"on_each_member's_sign": {"agree": 3, "disagree": 0}, "on_each_pair's_order": {"agree": 3, "disagree": 0}, "mean_difference": -0.587, "mean_absolute_difference_as_percent_of_the_mean_size": 13.5, "mean_absolute_difference_in_changes_between_members_as_percent_of_their_mean_size": 7.1}, "HSE06 against r²SCAN+rVV10": {"on_each_member's_sign": {"agree": 3, "disagree": 0}, "on_each_pair's_order": {"agree": 3, "disagree": 0}, "mean_difference": 1.07, "mean_absolute_difference_as_percent_of_the_mean_size": 24.7, "mean_absolute_difference_in_changes_between_members_as_percent_of_their_mean_size": 7.1}}}, {"quantity": "the barrier to uniform reversal across the cation planes, in meV per formula unit", "methods_and_checks": ["DFT, from structures that the learned potential PET-MAD proposed. Each semilocal functional has its own relaxations, and any other method is a single point on those of r²SCAN+rVV10. A film is a bulk cell, strained from its own composition's stress-free polar phase. A barrier is its top over the starting state, so it leaves out the larger climb from any lower structure on the way. Barriers have no measured values. The nearest checks against measurements follow, for r²SCAN+rVV10. The steepest slope of a uniform reversal's energy against its polarisation, on the route where it's least, against the coercive fields along c of (111) HfO2 films with Ce, Y or Zr: 7.7 times as large on 5 values (mark 50%). This missed our marks. Films switch by nuclei and moving walls."], "members": [{"member": "-2%", "r²SCAN+rVV10": 127.4, "r²SCAN": 132.7, "PBEsol": 126.0, "LDA": 129.2, "HSE06": 139.2}, {"member": "0%", "r²SCAN+rVV10": 141.4, "r²SCAN": 150.1, "PBEsol": 140.0, "LDA": 139.4, "HSE06": 160.8}, {"member": "2%", "r²SCAN+rVV10": 145.2, "r²SCAN": 160.2, "PBEsol": 142.9, "LDA": 135.3, "HSE06": 170.9}], "agreement": {"margin": 2.0, "all methods": {"on_each_member's_sign": {"agree": 3, "disagree": 0}, "on_each_pair's_order": {"agree": 2, "disagree": 1}}, "r²SCAN against r²SCAN+rVV10": {"on_each_member's_sign": {"agree": 3, "disagree": 0}, "on_each_pair's_order": {"agree": 3, "disagree": 0}, "mean_difference": 9.67, "mean_absolute_difference_as_percent_of_the_mean_size": 7.0, "mean_absolute_difference_in_changes_between_members_as_percent_of_their_mean_size": 54.5}, "PBEsol against r²SCAN+rVV10": {"on_each_member's_sign": {"agree": 3, "disagree": 0}, "on_each_pair's_order": {"agree": 3, "disagree": 0}, "mean_difference": -1.7, "mean_absolute_difference_as_percent_of_the_mean_size": 1.2, "mean_absolute_difference_in_changes_between_members_as_percent_of_their_mean_size": 5.1}, "LDA against r²SCAN+rVV10": {"on_each_member's_sign": {"agree": 3, "disagree": 0}, "on_each_pair's_order": {"agree": 2, "disagree": 1}, "mean_difference": -3.37, "mean_absolute_difference_as_percent_of_the_mean_size": 3.3, "mean_absolute_difference_in_changes_between_members_as_percent_of_their_mean_size": 65.7}, "HSE06 against r²SCAN+rVV10": {"on_each_member's_sign": {"agree": 3, "disagree": 0}, "on_each_pair's_order": {"agree": 3, "disagree": 0}, "mean_difference": 19.0, "mean_absolute_difference_as_percent_of_the_mean_size": 13.7, "mean_absolute_difference_in_changes_between_members_as_percent_of_their_mean_size": 78.1}}}, {"quantity": "the barrier on the lowest free path found, in meV per formula unit", "methods_and_checks": ["DFT, from structures that the learned potential PET-MAD proposed. Each semilocal functional has its own relaxations, and any other method is a single point on those of r²SCAN+rVV10. A film is a bulk cell, strained from its own composition's stress-free polar phase. A barrier is its top over the starting state, so it leaves out the larger climb from any lower structure on the way. On a free path the rows of atoms needn't reverse in step, so its barrier depends on the cell's size. The main method is r²SCAN+rVV10. The other methods have only the saddle that is highest in the main one. Barriers have no measured values. The nearest checks against measurements follow, for r²SCAN+rVV10. The steepest slope of a uniform reversal's energy against its polarisation, on the route where it's least, against the coercive fields along c of (111) HfO2 films with Ce, Y or Zr: 7.7 times as large on 5 values (mark 50%). This missed our marks. Films switch by nuclei and moving walls."], "members": [{"member": "-2%", "note": "Not every route had a reversed state to search towards. Its own record lists a doubt. In PET-MAD the free path passes through a structure 37 meV per formula unit below both polar states. The barrier that is given counts from the start, and the climb out of that structure is larger.", "r²SCAN+rVV10": 13.3, "r²SCAN": 14.2, "PBEsol": 13.2, "LDA": 13.9, "HSE06": 14.9}, {"member": "0%", "note": "Not every route had a reversed state to search towards.", "r²SCAN+rVV10": 25.4, "r²SCAN": 30.6, "PBEsol": 26.4, "LDA": 24.6, "HSE06": 31.7}, {"member": "2%", "note": "Not every route had a reversed state to search towards.", "r²SCAN+rVV10": 31.6, "r²SCAN": 24.1, "PBEsol": 25.1, "LDA": 35.0, "HSE06": 22.7}], "agreement": {"margin": 2.0, "all methods": {"on_each_member's_sign": {"agree": 3, "disagree": 0}, "on_each_pair's_order": {"agree": 2, "disagree": 1}}, "r²SCAN against r²SCAN+rVV10": {"on_each_member's_sign": {"agree": 3, "disagree": 0}, "on_each_pair's_order": {"agree": 2, "disagree": 1}, "mean_difference": -0.467, "mean_absolute_difference_as_percent_of_the_mean_size": 19.3, "mean_absolute_difference_in_changes_between_members_as_percent_of_their_mean_size": 69.4}, "PBEsol against r²SCAN+rVV10": {"on_each_member's_sign": {"agree": 3, "disagree": 0}, "on_each_pair's_order": {"agree": 2, "disagree": 0, "too_close_to_tell": 1}, "mean_difference": -1.87, "mean_absolute_difference_as_percent_of_the_mean_size": 10.8, "mean_absolute_difference_in_changes_between_members_as_percent_of_their_mean_size": 41.0}, "LDA against r²SCAN+rVV10": {"on_each_member's_sign": {"agree": 3, "disagree": 0}, "on_each_pair's_order": {"agree": 3, "disagree": 0}, "mean_difference": 1.07, "mean_absolute_difference_as_percent_of_the_mean_size": 6.8, "mean_absolute_difference_in_changes_between_members_as_percent_of_their_mean_size": 23.0}, "HSE06 against r²SCAN+rVV10": {"on_each_member's_sign": {"agree": 3, "disagree": 0}, "on_each_pair's_order": {"agree": 2, "disagree": 1}, "mean_difference": -0.333, "mean_absolute_difference_as_percent_of_the_mean_size": 23.9, "mean_absolute_difference_in_changes_between_members_as_percent_of_their_mean_size": 83.1}}}, {"quantity": "the polarisation that reverses across the cation planes, in μC/cm²", "methods_and_checks": ["DFT, from structures that the learned potential PET-MAD proposed. Each semilocal functional has its own relaxations, and any other method is a single point on those of r²SCAN+rVV10. A film is a bulk cell, strained from its own composition's stress-free polar phase. The nearest checks against measurements follow, for r²SCAN+rVV10. The polarisation by the tetragonal route, against spontaneous ones inferred from Y-doped HfO2 films: 12% off on 3 values (mark 20%). This met our marks. That polarisation, against √3 times the remanent one of (111) HfO2 films with Ce, Y or Zr: 2.1 times as large on 5 values (mark 20%); the changes are 46% off; 2 of 2 go the right way. This missed our marks. A remanent value counts only the part of a film that is polar and switches."], "members": [{"member": "-2%", "r²SCAN+rVV10": 59.2, "r²SCAN": 60.5, "PBEsol": 59.7, "LDA": 59.8}, {"member": "0%", "r²SCAN+rVV10": 61.1, "r²SCAN": 62.9, "PBEsol": 61.6, "LDA": 61.0}, {"member": "2%", "r²SCAN+rVV10": 65.1, "r²SCAN": 68.3, "PBEsol": 65.4, "LDA": 63.2}], "agreement": {"margin": 0.3, "all methods": {"on_each_member's_sign": {"agree": 3, "disagree": 0}, "on_each_pair's_order": {"agree": 3, "disagree": 0}}, "r²SCAN against r²SCAN+rVV10": {"on_each_member's_sign": {"agree": 3, "disagree": 0}, "on_each_pair's_order": {"agree": 3, "disagree": 0}, "mean_difference": 2.1, "mean_absolute_difference_as_percent_of_the_mean_size": 3.4, "mean_absolute_difference_in_changes_between_members_as_percent_of_their_mean_size": 32.2}, "PBEsol against r²SCAN+rVV10": {"on_each_member's_sign": {"agree": 3, "disagree": 0}, "on_each_pair's_order": {"agree": 3, "disagree": 0}, "mean_difference": 0.433, "mean_absolute_difference_as_percent_of_the_mean_size": 0.7, "mean_absolute_difference_in_changes_between_members_as_percent_of_their_mean_size": 3.4}, "LDA against r²SCAN+rVV10": {"on_each_member's_sign": {"agree": 3, "disagree": 0}, "on_each_pair's_order": {"agree": 3, "disagree": 0}, "mean_difference": -0.467, "mean_absolute_difference_as_percent_of_the_mean_size": 1.4, "mean_absolute_difference_in_changes_between_members_as_percent_of_their_mean_size": 42.4}}}]}